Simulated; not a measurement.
{"step": "Si• + H₂O → Si–OH + H", "site": "a dangling bond on Si, backed by three O", "place": "3.6 Å into the amorphous SiO₂ from interface 2, Si(001) under SiO₂", "stack": "SiO₂ on Si(001) (model 3)", "series": ["a molecule that passivates one dangling bond and frees an H atom (at H113, a dangling bond on Si, backed by three O) in a stack of SiO₂ on Si(001) (model 3), by the molecule", "the step X• + H₂O → X–OH + H (X is the site's own atom), at the dangling bonds in a stack of SiO₂ on Si(001) (model 3)", "X• + H₂O → X–OH + H (X is the site's own atom), at the dangling bond that H113 leaves in a stack of SiO₂ on Si(001) (model 3), and in stacks of the same bonding, by the channel's share of Ge"], "model": "The clean cell has 208 atoms and is 10.9 × 10.9 Å in the plane. It repeats 18 Å of Si and 12 Å of amorphous SiO₂, with no vacuum. In the plane the Si has r²SCAN's lattice constant (a = 5.444 Å). The film is one small, fully bonded network of about 2.2 g/cm³, which stands in for the glass. The channel's atoms with one, two and three bonds to O number 2, 5 and 2 at interface 1, and 2, 5 and 0 at interface 2. The cell is one of 48 networks that were annealed by switching bonds under a model of springs, with six H atoms on chosen sorts of site. The learned potential PET-MAD relaxed the lowest, and r²SCAN chose among eight for a low energy, a clean gap, a small field in the channel and a usual density. The cell was aged until 47 anneals and pushes with PET-MAD proposed nothing that r²SCAN put 0.01 eV lower. r²SCAN then relaxed its atoms and its period. A real interface has many local structures, and this is only one. The disorder of so small a cell leaves a built-in field of about 0.5 V/nm in the film, in HSE06, which shifts its levels with depth.", "method": "Plane-wave PAW DFT in our DFT code, with waves that fade out about a cutoff of 510 eV and end at 561, the one k-point (¼, ¼, ¼) and 0.01 eV of Gaussian smearing. A model of springs sketched routes for this step, with its possible partners and the sides from which they meet. A learned potential followed those, and proposed 4 routes. The meta-GGA r²SCAN took a single point at each one's top, and relaxed the ends of each, with all atoms free in a fixed lattice. It ran a climbing-image nudged elastic band of five inner images on 2 of them, and the one with about the lowest top is given, with a preference for the named bonds and for low ends. The screened hybrid HSE06 then relaxed that route's ends and band again. The values in the double range-separated hybrid HISS and the long-range corrected hybrid LC-ωPBE are single points on HSE06's structures. The values in r²SCAN+rVV10 and the GGA RPBE are single points on r²SCAN's structures. The periodic images of each stage's fitted dipole are removed by this study's own model of layered dielectrics. Every functional's start, top and end were solved with a search for lower electronic states. This is one step at one site of one model, and another mechanism can be lower. The energies have no vibrations, tunnelling or temperature.", "known_errors": "Against 10 measured activation energies of H₂'s reaction with dangling bonds and of the H's loss, with zero-point terms, HSE06 was 0.35 eV off on average (16% of their size). That missed our marks, but beat predicting no change between like cases. The others' mean misses were: HISS 0.36 eV (17%), r²SCAN 0.39 eV (18%). At the Si and Ge of a channel, its barriers counted from H₂ in the gas were on average 0.33 eV too low (21%), and its energies to free an H atom 0.48 eV too high (18%). Some of the measured barriers count from H₂ dissolved in the oxide, which could move that first error by 0.1 eV (6%) either way. Those are all in Si, SiGe, SiC or SiO₂, and no other material's, passivant's or step's energy was checked. In 162 cases drawn at random, a wider search from another seed found a top over 0.1 eV lower in r²SCAN for 11, by up to 1.05 eV (65% of its barrier). In 124 cases, VASP's r²SCAN barrier on the same structures differed by 0.01 eV on average (0.9%). A site alone was relaxed once from the clean stack's structure, with no search for lower forms. ", "notes": ["In HSE06 and r²SCAN the step between the relaxed ends differs from its name, as Si112–O209 is bonded at both ends.", "In r²SCAN another route's end, with the products placed otherwise, lies 1.10 eV under this one's, so the barrier from there is that much higher.", "In HSE06, HISS, r²SCAN, r²SCAN+rVV10 and RPBE the start has an electron in the stack's own bands, or on atoms further from the site. Its energy then may depend on this thin cell, so no barrier or reaction energy uses it.", "In LC-ωPBE the start has spin or a change of bonds elsewhere in the stack. Its energy then depends on this thin cell, so no barrier or reaction energy uses it."], "conventions": "The reaction energy is the end's less the start's. Each is this route's own local minimum, with the reactants or the products side by side, and their lowest form can lie well under it. Atoms keep their numbers in the clean stack, but for added ones and the site's own H, which follow those, and z runs across the layers. Each near atom is given in one periodic image, so a bond may cross the cell's edge. An IAO charge is an atom's charge in our DFT code's intrinsic atomic orbitals.", "bonds_in_HSE06": {"broken": ["O209–H211"]}, "reverse_barrier_eV": {"HSE06": 0.85, "HISS": 1.04, "LC-ωPBE": 1.1, "r²SCAN": 0.69, "r²SCAN+rVV10": 0.67, "RPBE": 0.6}, "eV over the neutral dangling bond alone and H₂O in the gas": {"top": {"HSE06": 0.3, "HISS": 0.34, "LC-ωPBE": 0.49, "r²SCAN": -0.02, "r²SCAN+rVV10": -0.22, "RPBE": 0.5}, "end": {"HSE06": -0.55, "HISS": -0.7, "LC-ωPBE": -0.61, "r²SCAN": -0.71, "r²SCAN+rVV10": -0.89, "RPBE": -0.1}}, "paths": {"HSE06": {"distance_along_it_angstrom": [0.0, 0.75, 1.51, 2.12, 2.72, 3.44, 4.06], "uncorrected_energy_eV": [0.0, 0.04, 0.09, 1.1, 0.4, 0.26, 0.25], "lengths_angstrom": {"Si112–O209": [1.78, 1.78, 1.79, 1.68, 1.61, 1.61, 1.61], "O209–H211": [0.99, 0.97, 0.96, 1.29, 1.99, 2.57, 2.78]}}, "r²SCAN": {"distance_along_it_angstrom": [0.0, 0.67, 1.45, 2.0, 2.75, 3.43, 4.13], "uncorrected_energy_eV": [0.0, 0.04, 0.11, 0.9, 0.29, 0.23, 0.21], "lengths_angstrom": {"Si112–O209": [1.78, 1.78, 1.79, 1.68, 1.61, 1.61, 1.61], "O209–H211": [0.99, 0.97, 0.97, 1.3, 2.13, 2.56, 2.83]}}}, "hydrogen's_vibrations_in_r²SCAN": {"moving_atoms_with_all_others_held": ["H211"], "harmonic_modes_per_cm": {"start": [668, 1247, 3248], "top": ["1429i", 140, 575], "end": [152, 171, 250]}, "zero_point_energy_to_add_eV": {"barrier": {"H": -0.276, "D": -0.195}, "reverse_barrier": {"H": 0.009, "D": 0.006}, "reaction_energy": {"H": -0.285, "D": -0.201}}}, "rates": {"about": "Estimates as (kT/h) exp(−barrier/kT), with any zero-point term above, and with no entropy or tunnelling. They are for atoms that already lie as at that end, so the supply of a reactant isn't in them. A barrier under 0.15 eV has none, nor has a path with no top between its ends, or an end that is held or that lies over a dip. The isotope ratio is from the harmonic partition functions of the modes above. An error of 0.1 eV is a factor of 18 at 125 °C, and of 6 at 400 °C.", "reverse at 125 °C": {"log10_per_second": {"HSE06": 2.0, "HISS": -0.4, "LC-ωPBE": -1.1, "r²SCAN": 4.1, "r²SCAN+rVV10": 4.3, "RPBE": 5.2}, "spread_in_decades": 6.3, "rate_over_that_with_D_for_every_moving_H": 1.3}, "reverse at 400 °C": {"log10_per_second": {"HSE06": 6.7, "HISS": 5.3, "LC-ωPBE": 4.8, "r²SCAN": 7.9, "r²SCAN+rVV10": 8.1, "RPBE": 8.6}, "spread_in_decades": 3.8, "rate_over_that_with_D_for_every_moving_H": 1.4}}, "electrons_in_HSE06": {"gap of Si, eV": 1.13, "start": {"iao_charges": {"O209": -0.66, "H210": 0.45, "H211": 0.44, "Si112": 1.87}, "hirshfeld_spins": {"Si8": 0.03, "Si24": 0.03, "Si23": 0.03, "Si32": 0.02}}, "top": {"iao_charges": {"O209": -0.75, "H210": 0.42, "H211": 0.06, "Si112": 1.85}, "hirshfeld_spins": {"H211": 0.41, "O209": 0.14}, "localised orbitals over the valence edge of Si": [{"eV": 1.43, "spin": "up", "filling": 0.99, "largest_shares": {"H211": 0.47, "O209": 0.12}}]}, "end": {"iao_charges": {"O209": -0.86, "H210": 0.41, "H211": 0.0, "Si112": 1.85}, "hirshfeld_spins": {"H211": 0.86}, "localised orbitals over the valence edge of Si": [{"eV": -2.43, "spin": "up", "filling": 1.0, "largest_shares": {"H211": 0.7}}]}}, "ends_in_HSE06": {"start": [{"atom": "O209", "bonds_angstrom": {"H210": 0.987, "H211": 0.987, "Si112": 1.777}, "bond_angles_degrees": [111.0, 111.8, 123.7]}, {"atom": "H210", "bonds_angstrom": {"O209": 0.987}}, {"atom": "H211", "bonds_angstrom": {"O209": 0.987}}, {"atom": "Si112", "bonds_angstrom": {"O199": 1.573, "O195": 1.582, "O151": 1.603, "O209": 1.777}, "bond_angles_degrees": [99.8, 102.6, 105.4, 110.3, 115.5, 120.4]}], "end": [{"atom": "O209", "bonds_angstrom": {"H210": 0.96, "Si112": 1.612}, "bond_angles_degrees": [120.7]}, {"atom": "H210", "bonds_angstrom": {"O209": 0.96}}, {"atom": "H211", "bonds_angstrom": {}}, {"atom": "Si112", "bonds_angstrom": {"O195": 1.609, "O209": 1.612, "O199": 1.621, "O151": 1.636}, "bond_angles_degrees": [105.5, 108.6, 109.6, 110.7, 110.8, 111.6]}]}, "near_atoms_in_HSE06_angstrom": {"start": {"H211": [0.81, -0.7, 1.24], "O209": [-0.11, -0.38, 1.4], "H210": [-0.12, 0.5, 1.84], "Si112": [-1.18, -1.72, 1.85], "O195": [-1.81, -2.23, 0.5], "O143": [2.05, -2.09, 1.18], "H115": [-1.31, 3.16, -0.84], "O178": [-0.08, 2.34, 2.54], "O151": [-0.09, -2.77, 2.39], "O114": [-1.73, 2.68, -1.57], "O158": [1.93, 2.36, -1.96], "O145": [-2.58, -1.85, -1.95], "O199": [-2.18, -1.04, 2.85], "O162": [-2.48, 2.48, 1.49], "O163": [3.87, -0.23, 0.3], "O202": [2.11, 1.21, 3.05], "Si121": [-2.62, -2.91, -0.75], "O206": [1.62, -1.81, -3.14], "Si130": [1.28, -3.43, 1.79], "Si142": [-1.22, 3.37, 1.96], "Si140": [3.6, -1.48, 1.29], "O148": [-0.53, 4.11, 0.69], "O172": [1.34, 0.65, -3.95], "Si127": [1.42, 2.2, -3.49], "Si133": [1.34, 2.62, 3.32], "O164": [0.85, -4.46, 0.63], "O170": [3.7, -0.89, 2.8], "Si120": [2.9, 0.03, 3.87], "Si129": [-3.17, -0.26, 3.94], "O161": [1.82, -0.9, 4.63]}, "top, those over 0.1 Å from the start": {"H211": [0.0, 0.0, 0.0], "O209": [-0.36, -0.26, 1.21], "H210": [-0.25, 0.54, 1.76], "Si112": [-1.14, -1.63, 1.79], "O143": [2.17, -2.25, 1.06], "O151": [-0.03, -2.66, 2.36]}, "end, those over 0.1 Å from the start": {"H211": [-0.26, 0.08, -1.57], "O209": [-0.38, -0.3, 1.18], "H210": [-0.25, 0.48, 1.72], "Si112": [-1.13, -1.6, 1.77], "O195": [-1.86, -2.36, 0.56], "O143": [2.17, -2.26, 1.05], "O178": [-0.14, 2.42, 2.6], "O151": [-0.04, -2.67, 2.36], "O199": [-2.2, -1.15, 2.9]}}, "other_routes_in_r²SCAN": ["Its top lies 0.59 eV over the given one's."], "run_times": ["r²SCAN relaxation in our DFT code (208 atoms): 37 s on 16 vCPUs (AMD EPYC).", "r²SCAN single point with a search for lower states in our DFT code, 2 runs (207 to 208 atoms): 67 to 88 s each on 16 vCPUs (AMD EPYC).", "sketches of the reaction's routes from a model of springs: 4 s on 2 vCPUs (Intel Xeon).", "searches for saddles and their ends with a learned potential, and not DFT (210 atoms): 312 s on one shared H100.", "r²SCAN single point in our DFT code, 4 runs (210 atoms): 58 to 130 s each on 16 vCPUs (AMD EPYC, Intel Xeon).", "r²SCAN relaxation of a reaction's end in our DFT code, 9 runs (207 to 210 atoms): 64 to 470 s each on 16 vCPUs (AMD EPYC, Intel Xeon).", "r²SCAN elastic band in our DFT code, 2 runs (210 atoms): 2,092 to 3,752 s each on 16 vCPUs (AMD EPYC, Intel Xeon).", "r²SCAN single point with a search for lower states in our DFT code, 3 runs (210 atoms): 11 to 21 s each on one H100.", "HSE06 relaxation in our DFT code (208 atoms): 17 s on one H200.", "HSE06 single point with a search for lower states in our DFT code, 2 runs (207 to 208 atoms): 27 to 31 s each on one H200.", "HSE06 relaxation of a reaction's end in our DFT code, 2 runs (210 atoms): 18 to 25 s each on one H100.", "HSE06 elastic band in our DFT code (210 atoms): 325 s on one H100.", "HSE06 single point with a search for lower states in our DFT code, 3 runs (210 atoms): 29 to 68 s each on one H100.", "HSE06 relaxation of a reaction's end in our DFT code (207 atoms): 17 s on one H200.", "HISS single point with a search for lower states in our DFT code, 3 runs (210 atoms): 40 to 80 s each on one H100.", "HISS single point with a search for lower states in our DFT code, 2 runs (207 to 208 atoms): 50 to 53 s each on one H200.", "RPBE single point with a search for lower states in our DFT code, 3 runs (210 atoms): 10 to 14 s each on one H100.", "RPBE single point with a search for lower states in our DFT code, 2 runs (207 to 208 atoms): 53 to 101 s each on 16 vCPUs (AMD EPYC).", "r²SCAN+rVV10 single point with a search for lower states in our DFT code, 3 runs (210 atoms): 12 to 20 s each on one H100.", "r²SCAN+rVV10 single point with a search for lower states in our DFT code, 2 runs (207 to 208 atoms): 80 to 92 s each on 16 vCPUs (AMD EPYC).", "LC-ωPBE single point with a search for lower states in our DFT code, 3 runs (210 atoms): 56 to 91 s each on one H100.", "LC-ωPBE single point with a search for lower states in our DFT code, 2 runs (207 to 208 atoms): 52 to 59 s each on one H200.", "r²SCAN displacements of hydrogen in our DFT code, 3 runs (210 atoms): 355 to 574 s each on 16 vCPUs (AMD EPYC 9755)."]}